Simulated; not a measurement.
{"formula": "Fe10O11", "space_group": "P-1", "property": "band gap", "method": {"name": "HSE06, without phonons or spin–orbit coupling", "program": "dft", "known_error": "In our tests on 44 magnetic insulators of 3d metals, HSE06 missed the measured gap, mostly an edge of absorption, by 0.7 eV on average, and was usually too wide."}, "notes": ["Those differ slightly, which adds to the error of any difference between the runs, and can by itself fail a check.", "The remaining notes are on the crystal's structure and ground state.", "r²SCAN+U can choose the wrong magnetic order, or give one to a crystal that really has none."], "caution": "The crystal's structure or ground state is in some doubt; see the notes after the results.", "values": {"band_gap_eV": 1.39, "gap_type": null, "least_direct_gap_eV": null, "sizes_of_the_largest_moments_within_atomic_spheres_μB": {"Fe": 3.97, "O": 0.15}}, "structure": {"cell": {"a": 5.339, "b": 6.699, "c": 6.773, "alpha": 107.16, "beta": 99.28, "gamma": 104.33}, "sites": [["Fe", "2i", 0.0603, 0.6857, 0.9179], ["Fe", "2i", 0.1551, 0.0552, 0.7387], ["Fe", "2i", 0.2255, 0.402, 0.5641], ["Fe", "2i", 0.324, 0.7678, 0.3607], ["Fe", "2i", 0.4115, 0.1606, 0.1838], ["O", "1a", 0, 0, 0], ["O", "2i", 0.0809, 0.3748, 0.8282], ["O", "2i", 0.1752, 0.7235, 0.6535], ["O", "2i", 0.2567, 0.072, 0.4485], ["O", "2i", 0.3288, 0.447, 0.2904], ["O", "2i", 0.4409, 0.8397, 0.0965]], "relaxed_in": "r²SCAN+U (U = 2.5 eV on Fe)", "starting_structure": "a calculated one from the Materials Project"}, "ground_state": {"method": "r²SCAN+U", "program": "dft", "energy_above_hull_meV_per_atom": 51, "band_gap_eV": 0.95, "magnetic_order": "antiferromagnetic"}, "notes_on_the_results": {"notes": ["Whether the gap is direct is left open, since the calculated cell, of 42 atoms, is nearly 22 copies of a smaller one, whose bands it folds together.", "The remaining notes are on the crystal's structure and ground state.", "Another structure of this formula, one from the Materials Project in space group P-1 too but with its atoms arranged differently, lies 9 meV per atom below the crystal.", "The lowest calculated mixture of competing phases rests on the fitted energy of Fe, with which that metal's compounds are usually off by 0.1 eV for each of its atoms, and seldom by over 0.3. Alloys and other metal-rich compounds of Fe are left out in r²SCAN+U, and one of them might lower the mixture."]}, "run_times": {"this_property": ["HSE06 single point with band energies (42 atoms, 24 k-points, bands at 4 k-points, spin-polarised): 2.5 min on 32 vCPUs (AMD EPYC).", "PBEsol+U single point, 2 runs (42 atoms, 8 k-points, spin-polarised): 19 to 48 s each on 4 vCPUs (AMD EPYC).", "PBEsol+U search for the lowest filling of the orbitals (42 atoms, 8 k-points, spin-polarised, light settings): 97 s on 16 vCPUs (AMD EPYC).", "HSE06 single point with band energies (42 atoms, 24 k-points, bands at 4 k-points, spin-polarised): 20 min on 32 vCPUs (AMD EPYC).", "Together these used 12 vCPU-hours."]}}